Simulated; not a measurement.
{"series": "Guests in place of Ru at 1.3 and 4.3 Å in RuAl(100)", "what_changes": "the guest", "about": "These values are gathered from the members' own records, and the series may have further members that aren't given here. A pair of members is compared in the methods that have both. The methods disagree on it if two put it in opposite orders, each by more than any stated margin, and it's otherwise too close to tell if one is within that margin. Signs are counted likewise. A percentage is null where the mean size is within the margin. Agreement between methods doesn't show that they're right.", "quantities": [{"quantity": "the formation energy at the inner site, in eV", "methods_and_checks": ["Plane-wave PAW DFT in VASP 6.6.1, with its usual datasets at 450 eV. rev-vdW-DF2 made the structures, from the proposals of the learned potential PET-MAD. RPBE, BEEF-vdW and r²SCAN+rVV10 are single points on those, with all lengths scaled to each one's own lattice. The face is an ideal one, in a small cell with no other defect, and energies are electronic unless they say otherwise. The outer site is that element's outermost, and the inner one the deepest that was calculated on the same sublattice, each with its depth under the face's outermost atoms. B, C, N, O, P, S, the halogens, Ga, As, In and Sb are counted from their hydrides less H2, H from H2, Mn from its free atom, and the rest from their solids. Our check against measurements, mostly quoted ones, had only lone atoms in pure metals, with no halogen and only two on a lattice site. It added the interstitials' zero-point energies. For the deepest H's energy against the enthalpy of solution in the bulk, in 14 cases (H), rev-vdW-DF2 was off by a mean 0.11 eV (24% of their mean size), and by 21% in the changes between them, which met our mark. The first figure is 42% in RPBE, 52% in BEEF-vdW and 23% in r²SCAN+rVV10. For the face's state against the deepest, beside the enthalpy of segregation, in 15 cases (C, S, Si and H), rev-vdW-DF2 was off by a mean 0.29 eV (23% of their mean size), and by 56% in the changes between them, which missed our mark. The first figure is 25% in RPBE, 25% in BEEF-vdW and 30% in r²SCAN+rVV10. Those on a lattice site were off by 0.70 eV (50%) and 0.75 eV (79%), against measurements that we had marked beforehand as weak."], "members": [{"member": "H", "note": "At 1.3 Å the guest lies 1.4 Å off the site, at the side of the vacancy, whose own cost these energies include. At 4.3 Å the guest lies 1.3 Å off the site, at the side of the vacancy, whose own cost these energies include.", "rev-vdW-DF2": 1.4, "RPBE": 1.49, "BEEF-vdW": 1.72, "r²SCAN+rVV10": 1.54}, {"member": "B", "note": "At 1.3 Å the guest lies 0.9 Å off the site, beside or over the vacancy, rather than in it. At 4.3 Å the guest lies 1.0 Å off the site, beside or over the vacancy, rather than in it.", "rev-vdW-DF2": 1.14, "RPBE": 1.39, "BEEF-vdW": 1.49, "r²SCAN+rVV10": 1.37}, {"member": "C", "note": "At 1.3 Å the guest lies 2.0 Å off the site, beside or over the vacancy, rather than in it. At 4.3 Å the guest lies 2.2 Å off the site, beside or over the vacancy, rather than in it.", "rev-vdW-DF2": 3.86, "RPBE": 4.16, "BEEF-vdW": 4.19, "r²SCAN+rVV10": 4.22}, {"member": "N", "note": "At 1.3 Å the guest lies 1.9 Å off the site, beside or over the vacancy, rather than in it. At 4.3 Å the guest lies 2.2 Å off the site, beside or over the vacancy, rather than in it.", "rev-vdW-DF2": 2.79, "RPBE": 3.3, "BEEF-vdW": 3.22, "r²SCAN+rVV10": 3.15}, {"member": "O", "note": "At 1.3 Å the guest lies 2.0 Å off the site, beside or over the vacancy, rather than in it. At 4.3 Å the guest lies 1.1 Å off the site, beside or over the vacancy, rather than in it.", "rev-vdW-DF2": 2.06, "RPBE": 2.6, "BEEF-vdW": 2.39, "r²SCAN+rVV10": 2.33}, {"member": "F", "note": "At 1.3 Å the guest lies 1.0 Å off the site, beside or over the vacancy, rather than in it. At 4.3 Å the guest lies 0.9 Å off the site, beside or over the vacancy, rather than in it. The state at 1.3 Å isn't the lowest that was found. A structure with the guest over 2.4 Å from the site lies 2.61 eV lower, in rev-vdW-DF2 on the structures' mesh, and such structures weren't sought for themselves.", "rev-vdW-DF2": 2.08, "RPBE": 2.51, "BEEF-vdW": 2.33, "r²SCAN+rVV10": 2.28}, {"member": "Al", "r²SCAN+rVV10": 0.04}, {"member": "Si"}, {"member": "P", "note": "The state at 1.3 Å may be a magnet, as its test with spin gave no usable energy. The state at 1.3 Å isn't the lowest that was found."}, {"member": "S", "note": "The state at 1.3 Å isn't the lowest that was found. A structure with the guest over 2.4 Å from the site lies 2.35 eV lower, in rev-vdW-DF2 on the structures' mesh, and such structures weren't sought for themselves.", "rev-vdW-DF2": 1.3, "RPBE": 1.96, "BEEF-vdW": 1.71, "r²SCAN+rVV10": 1.66}, {"member": "Cl", "note": "The state at 1.3 Å isn't the lowest that was found. A structure with the guest over 2.4 Å from the site lies 3.99 eV lower, in rev-vdW-DF2 on the structures' mesh, and such structures weren't sought for themselves.", "rev-vdW-DF2": 3.2, "RPBE": 3.9, "BEEF-vdW": 3.64, "r²SCAN+rVV10": 3.62}, {"member": "Sc", "RPBE": 0.3, "r²SCAN+rVV10": 0.3}, {"member": "Ti", "RPBE": -0.09, "BEEF-vdW": -0.05}, {"member": "Cu", "RPBE": 0.2}, {"member": "Zn"}, {"member": "Ga", "rev-vdW-DF2": -1.06, "RPBE": -0.69, "r²SCAN+rVV10": -1.27}, {"member": "Ge", "note": "The state at 1.3 Å isn't the lowest that was found. A structure with the guest over 2.4 Å from the site lies 0.28 eV lower, in rev-vdW-DF2 on the structures' mesh, and such structures weren't sought for themselves.", "r²SCAN+rVV10": 0.8}, {"member": "As", "note": "The state at 1.3 Å isn't the lowest that was found. A structure with the guest over 2.4 Å from the site lies 1.49 eV lower, in rev-vdW-DF2 on the structures' mesh, and such structures weren't sought for themselves."}, {"member": "Br", "note": "The state at 1.3 Å isn't the lowest that was found. A structure with the guest over 2.4 Å from the site lies 4.53 eV lower, in rev-vdW-DF2 on the structures' mesh, and such structures weren't sought for themselves.", "rev-vdW-DF2": 3.42, "RPBE": 4.11, "BEEF-vdW": 3.85, "r²SCAN+rVV10": 3.91}, {"member": "Zr", "rev-vdW-DF2": 0.2}, {"member": "Nb", "rev-vdW-DF2": 0.5}, {"member": "Mo", "rev-vdW-DF2": 1.07, "RPBE": 1.04, "BEEF-vdW": 1.11, "r²SCAN+rVV10": 1.12}, {"member": "Rh", "rev-vdW-DF2": -1.05, "r²SCAN+rVV10": -1.1}, {"member": "Pd"}, {"member": "Ag"}, {"member": "In"}, {"member": "Sn", "note": "The state at 1.3 Å isn't the lowest that was found. A structure with the guest over 2.4 Å from the site lies 0.98 eV lower, in rev-vdW-DF2 on the structures' mesh, and such structures weren't sought for themselves.", "rev-vdW-DF2": 1.22, "RPBE": 1.34, "BEEF-vdW": 1.34, "r²SCAN+rVV10": 1.1}, {"member": "Sb", "note": "The state at 1.3 Å isn't the lowest that was found. A structure with the guest over 2.4 Å from the site lies 2.05 eV lower, in rev-vdW-DF2 on the structures' mesh, and such structures weren't sought for themselves."}, {"member": "I", "note": "The state at 1.3 Å isn't the lowest that was found. A structure with the guest over 2.4 Å from the site lies 5.19 eV lower, in rev-vdW-DF2 on the structures' mesh, and such structures weren't sought for themselves.", "rev-vdW-DF2": 3.66, "RPBE": 4.37, "BEEF-vdW": 4.06, "r²SCAN+rVV10": 4.08}, {"member": "Hf", "rev-vdW-DF2": 0.1}, {"member": "Ta", "BEEF-vdW": 0.5}, {"member": "W", "rev-vdW-DF2": 1.28, "RPBE": 1.26, "BEEF-vdW": 1.34, "r²SCAN+rVV10": 1.32}, {"member": "Ir", "note": "The state at 4.3 Å may be a magnet, as its test with spin gave no usable energy."}, {"member": "Pt", "rev-vdW-DF2": -1.38, "RPBE": -1.33, "BEEF-vdW": -1.25, "r²SCAN+rVV10": -1.51}]}, {"quantity": "the energy at the outer site over that at the inner, in eV", "methods_and_checks": ["Plane-wave PAW DFT in VASP 6.6.1, with its usual datasets at 450 eV. rev-vdW-DF2 made the structures, from the proposals of the learned potential PET-MAD. RPBE, BEEF-vdW and r²SCAN+rVV10 are single points on those, with all lengths scaled to each one's own lattice. The face is an ideal one, in a small cell with no other defect, and energies are electronic unless they say otherwise. The outer site is that element's outermost, and the inner one the deepest that was calculated on the same sublattice, each with its depth under the face's outermost atoms. B, C, N, O, P, S, the halogens, Ga, As, In and Sb are counted from their hydrides less H2, H from H2, Mn from its free atom, and the rest from their solids. Our check against measurements, mostly quoted ones, had only lone atoms in pure metals, with no halogen and only two on a lattice site. It added the interstitials' zero-point energies. For the deepest H's energy against the enthalpy of solution in the bulk, in 14 cases (H), rev-vdW-DF2 was off by a mean 0.11 eV (24% of their mean size), and by 21% in the changes between them, which met our mark. The first figure is 42% in RPBE, 52% in BEEF-vdW and 23% in r²SCAN+rVV10. For the face's state against the deepest, beside the enthalpy of segregation, in 15 cases (C, S, Si and H), rev-vdW-DF2 was off by a mean 0.29 eV (23% of their mean size), and by 56% in the changes between them, which missed our mark. The first figure is 25% in RPBE, 25% in BEEF-vdW and 30% in r²SCAN+rVV10. Those on a lattice site were off by 0.70 eV (50%) and 0.75 eV (79%), against measurements that we had marked beforehand as weak."], "members": [{"member": "H", "note": "At 1.3 Å the guest lies 1.4 Å off the site, at the side of the vacancy, whose own cost these energies include. At 4.3 Å the guest lies 1.3 Å off the site, at the side of the vacancy, whose own cost these energies include.", "rev-vdW-DF2": -0.06, "RPBE": 0.04, "BEEF-vdW": -0.01, "r²SCAN+rVV10": 0.07}, {"member": "B", "note": "At 1.3 Å the guest lies 0.9 Å off the site, beside or over the vacancy, rather than in it. At 4.3 Å the guest lies 1.0 Å off the site, beside or over the vacancy, rather than in it.", "r²SCAN+rVV10": 0.4}, {"member": "C", "note": "At 1.3 Å the guest lies 2.0 Å off the site, beside or over the vacancy, rather than in it. At 4.3 Å the guest lies 2.2 Å off the site, beside or over the vacancy, rather than in it.", "rev-vdW-DF2": -0.01, "RPBE": 0.06, "r²SCAN+rVV10": 0.12}, {"member": "N", "note": "At 1.3 Å the guest lies 1.9 Å off the site, beside or over the vacancy, rather than in it. At 4.3 Å the guest lies 2.2 Å off the site, beside or over the vacancy, rather than in it.", "rev-vdW-DF2": -1.82, "RPBE": -1.83, "BEEF-vdW": -1.96, "r²SCAN+rVV10": -1.84}, {"member": "O", "note": "At 1.3 Å the guest lies 2.0 Å off the site, beside or over the vacancy, rather than in it. At 4.3 Å the guest lies 1.1 Å off the site, beside or over the vacancy, rather than in it.", "rev-vdW-DF2": -2.47, "RPBE": -2.53, "BEEF-vdW": -2.54, "r²SCAN+rVV10": -2.46}, {"member": "F", "note": "At 1.3 Å the guest lies 1.0 Å off the site, beside or over the vacancy, rather than in it. At 4.3 Å the guest lies 0.9 Å off the site, beside or over the vacancy, rather than in it. The state at 1.3 Å isn't the lowest that was found. A structure with the guest over 2.4 Å from the site lies 2.61 eV lower, in rev-vdW-DF2 on the structures' mesh, and such structures weren't sought for themselves.", "rev-vdW-DF2": 0.07, "RPBE": 0.2, "BEEF-vdW": 0.12, "r²SCAN+rVV10": 0.24}, {"member": "Al", "rev-vdW-DF2": 0.85, "r²SCAN+rVV10": 1.06}, {"member": "Si", "rev-vdW-DF2": 0.7, "RPBE": 0.74, "BEEF-vdW": 0.77, "r²SCAN+rVV10": 0.92}, {"member": "P", "note": "The state at 1.3 Å may be a magnet, as its test with spin gave no usable energy. The state at 1.3 Å isn't the lowest that was found.", "RPBE": 0.51, "BEEF-vdW": 0.52}, {"member": "S", "note": "The state at 1.3 Å isn't the lowest that was found. A structure with the guest over 2.4 Å from the site lies 2.35 eV lower, in rev-vdW-DF2 on the structures' mesh, and such structures weren't sought for themselves.", "rev-vdW-DF2": 0.27, "RPBE": 0.35}, {"member": "Cl", "note": "The state at 1.3 Å isn't the lowest that was found. A structure with the guest over 2.4 Å from the site lies 3.99 eV lower, in rev-vdW-DF2 on the structures' mesh, and such structures weren't sought for themselves.", "RPBE": 0.51, "r²SCAN+rVV10": 0.63}, {"member": "Sc", "RPBE": 0.77, "BEEF-vdW": 0.77}, {"member": "Ti"}, {"member": "Cu", "RPBE": 0.57, "BEEF-vdW": 0.59}, {"member": "Zn", "rev-vdW-DF2": 0.77, "BEEF-vdW": 0.85, "r²SCAN+rVV10": 0.96}, {"member": "Ga", "rev-vdW-DF2": 0.88, "RPBE": 0.96}, {"member": "Ge", "note": "The state at 1.3 Å isn't the lowest that was found. A structure with the guest over 2.4 Å from the site lies 0.28 eV lower, in rev-vdW-DF2 on the structures' mesh, and such structures weren't sought for themselves.", "rev-vdW-DF2": 0.85, "RPBE": 0.93, "r²SCAN+rVV10": 1.11}, {"member": "As", "note": "The state at 1.3 Å isn't the lowest that was found. A structure with the guest over 2.4 Å from the site lies 1.49 eV lower, in rev-vdW-DF2 on the structures' mesh, and such structures weren't sought for themselves.", "rev-vdW-DF2": 0.73, "RPBE": 0.79, "BEEF-vdW": 0.8, "r²SCAN+rVV10": 1.0}, {"member": "Br", "note": "The state at 1.3 Å isn't the lowest that was found. A structure with the guest over 2.4 Å from the site lies 4.53 eV lower, in rev-vdW-DF2 on the structures' mesh, and such structures weren't sought for themselves.", "BEEF-vdW": 0.63, "r²SCAN+rVV10": 0.78}, {"member": "Zr", "RPBE": 1.0, "BEEF-vdW": 1.03, "r²SCAN+rVV10": 1.17}, {"member": "Nb"}, {"member": "Mo", "rev-vdW-DF2": 0.67, "RPBE": 0.67}, {"member": "Rh", "r²SCAN+rVV10": 0.19}, {"member": "Pd", "RPBE": 0.42, "r²SCAN+rVV10": 0.5}, {"member": "Ag", "RPBE": 0.7, "BEEF-vdW": 0.73}, {"member": "In", "rev-vdW-DF2": 1.08, "RPBE": 1.15, "BEEF-vdW": 1.17, "r²SCAN+rVV10": 1.37}, {"member": "Sn", "note": "The state at 1.3 Å isn't the lowest that was found. A structure with the guest over 2.4 Å from the site lies 0.98 eV lower, in rev-vdW-DF2 on the structures' mesh, and such structures weren't sought for themselves.", "rev-vdW-DF2": 1.16, "RPBE": 1.25, "BEEF-vdW": 1.27, "r²SCAN+rVV10": 1.48}, {"member": "Sb", "note": "The state at 1.3 Å isn't the lowest that was found. A structure with the guest over 2.4 Å from the site lies 2.05 eV lower, in rev-vdW-DF2 on the structures' mesh, and such structures weren't sought for themselves.", "BEEF-vdW": 1.23, "r²SCAN+rVV10": 1.44}, {"member": "I", "note": "The state at 1.3 Å isn't the lowest that was found. A structure with the guest over 2.4 Å from the site lies 5.19 eV lower, in rev-vdW-DF2 on the structures' mesh, and such structures weren't sought for themselves.", "RPBE": 0.9, "r²SCAN+rVV10": 1.19}, {"member": "Hf", "RPBE": 1.04, "BEEF-vdW": 1.06, "r²SCAN+rVV10": 1.19}, {"member": "Ta", "rev-vdW-DF2": 1.02, "RPBE": 1.03, "BEEF-vdW": 1.08, "r²SCAN+rVV10": 1.21}, {"member": "W", "RPBE": 0.9, "BEEF-vdW": 0.92, "r²SCAN+rVV10": 1.07}, {"member": "Ir", "note": "The state at 4.3 Å may be a magnet, as its test with spin gave no usable energy.", "rev-vdW-DF2": 0.23, "RPBE": 0.21, "BEEF-vdW": 0.23}, {"member": "Pt", "r²SCAN+rVV10": 0.54}]}]}